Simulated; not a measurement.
{"formula": "Pd8AuTe2", "space_group": "C2/m", "property": "electric field gradients and quadrupole couplings", "method": {"name": "r²SCAN", "program": "our DFT code", "known_error": "These runs use's own PAW data, which differ from the ground state's."}, "notes": ["The gradients are for atoms at rest. Vzz is the tensor's principal value of largest size. A coupling is the size of eQVzz/h, for the isotope's tabulated quadrupole moment Q (Stone, IAEA, INDC(NDS)-0833, 2021). A site's number counts its element's sites in the structure's order.", "Spin–orbit coupling is left out, which can move the gradients at and beside Au and Te. In our tests it moved some heavy elements' by next to nothing, and Bi's in Bi₂Se₃ by over half."], "caution": "Some of these results are doubtful; see the notes after them.", "values": {"sites": {"Pd1": {"Vzz_1e21_V_per_m2": -4.65, "asymmetry": 0.09, "isotope": "105Pd", "quadrupole_coupling_size_MHz": 74.3, "highest_NQR_line_MHz": 22.2}, "Pd2": {"Vzz_1e21_V_per_m2": 4.23, "asymmetry": 0.89, "isotope": "105Pd", "quadrupole_coupling_size_MHz": 67.5, "highest_NQR_line_MHz": 18.2}, "Pd3": {"Vzz_1e21_V_per_m2": 2.2, "asymmetry": 0.57, "isotope": "105Pd", "quadrupole_coupling_size_MHz": 35.2, "highest_NQR_line_MHz": 9.98}, "Pd4": {"Vzz_1e21_V_per_m2": 5.28, "asymmetry": 0.37, "isotope": "105Pd", "quadrupole_coupling_size_MHz": 84.2, "highest_NQR_line_MHz": 24.6}, "Au": {"Vzz_1e21_V_per_m2": -4.11, "asymmetry": 0.35, "Vzz_axis": "at 36° to its shortest bond (to Pd)", "isotope": "197Au", "quadrupole_coupling_size_MHz": 54.3, "highest_NQR_line_MHz": 27.7}, "Te": {"Vzz_1e21_V_per_m2": 6.95, "asymmetry": 0.95}}}, "structure": {"cell": {"a": 15.137, "b": 4.116, "c": 6.325, "beta": 109.47}, "sites": [["Pd", "4i", 0.0859, 0, 0.4607], ["Pd", "4i", 0.1771, 0, 0.9345], ["Pd", "4i", 0.3582, 0, 0.7935], ["Pd", "4i", 0.4631, 0, 0.258], ["Au", "2a", 0, 0, 0], ["Te", "4i", 0.3056, 0, 0.337]], "relaxed_in": "r²SCAN", "starting_structure": "a calculated one from the Alexandria database"}, "ground_state": {"method": "r²SCAN", "program": "our DFT code", "energy_above_hull_meV_per_atom": 9, "magnetic_order": "none"}, "notes_on_the_results": {"notes": ["By Löwdin's projections in our DFT code, Au's d orbitals hold 9.73 electrons, and dxy + dx²−y² − (dxz + dyz)/2 − dz² is 0.00, with z along the axis of Vzz. These counts move charge from anions to cations, so they compare only between sites with like neighbours, and to about 0.03 electron. A positive imbalance makes Vzz more positive, but uneven p orbitals, which aren't counted, often outweigh it.", "The gradient at Pd1, Pd2, Pd3 and Pd4 is what is left of large parts that cancel. In our repeats of gradients over 0.3 × 10²¹ V/m² that passed our other checks, our DFT code's and VASP's sizes differed by over a quarter at 3 of 36 sites of Pd.", "The gradient at Au is less sure than the known error says. Those of linear gold(I) were 11 to 38% too small, and those of square-planar gold(III) up to 1.9 mm/s off, most of all where the measured one is near zero.", "At Pd1, Pd2, Pd3, Pd4 and Te, a coarser mesh of k-points may change the gradient by up to a quarter, or by 0.04 × 10²¹ V/m² where it is small.", "Where the asymmetry is near 1, Vzz's sign and axis say little."]}, "run_times": {"this_property": ["Our DFT code, r²SCAN single point with electric field gradients (11 atoms, 1,080 k-points): 38 s on 16 vCPUs (Intel Xeon).", "Our DFT code, r²SCAN single point with electric field gradients on a coarser k-mesh as a check (11 atoms, 512 k-points): 2.4 min on 4 vCPUs (Intel Xeon).", "Our DFT code, r²SCAN single point (11 atoms, 512 k-points): 23 s on 16 vCPUs (AMD EPYC).", "Together these used 26 vCPU-minutes."]}}